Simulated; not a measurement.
{"formula": "Ag2PbIrCl8", "space_group": "P2/m", "property": "band gap", "method": {"name": "HSE06, without phonons or spin–orbit coupling", "program": "dft", "known_error": "In our tests HSE06 and r²SCAN disagreed on which magnets are half-metals, as on Co₂MnSi and Co₂FeSi, and we have no test of one spin's gap against measurement."}, "notes": ["HSE06 exaggerates a metal's splitting of the spins, and can make a half-metal of one that really has no such gap, or no moments.", "The calculation keeps the crystal's symmetry, so it could miss a gap that needs orbitals or charges to order, or atoms to pair.", "Spin–orbit coupling, which is left out, can open a gap in a partly filled 4d or 5d shell.", "An atomic sphere holds only a third to three quarters of a 4d or 5d ion's spin.", "The remaining notes are on the crystal's structure and ground state.", "Without a U, r²SCAN+rVV10 can turn an insulating oxide or halide with moments into a metal.", "r²SCAN+rVV10 can give a metal moments that are too large, or that the real one lacks, and can choose the wrong order."], "caution": "The crystal's structure or ground state is in some doubt; see the notes after the results.", "values": {"band_gap_eV": 0.0, "gap_of_one_spin_eV": 2.95, "sizes_of_the_largest_moments_within_atomic_spheres_μB": {"Ir": 0.25, "Ag": 0.11, "Cl": 0.1}}, "structure": {"cell": {"a": 5.891, "b": 7.994, "c": 6.649, "beta": 112.76}, "sites": [["Ag", "2i", 0, 0.2467, 0], ["Pb", "1c", 0, 0, 0.5], ["Ir", "1f", 0, 0.5, 0.5], ["Cl", "2m", 0.2748, 0, 0.2248], ["Cl", "2n", 0.2141, 0.5, 0.2723], ["Cl", "4o", 0.2646, 0.2959, 0.7231]], "relaxed_in": "r²SCAN+rVV10", "starting_structure": "a calculated one from the Alexandria database"}, "ground_state": {"method": "r²SCAN+rVV10", "program": "dft", "energy_above_hull_meV_per_atom": 36, "band_gap_eV": 0.0, "band_gap_with_spin_orbit_eV": 0.0, "magnetic_order": "ferromagnetic", "kind_of_order_is_decided_in_this_method": false}, "notes_on_the_results": {"notes": ["It is a half-metal in HSE06: the majority spin has a gap of 2.95 eV, with the Fermi level about 0.1 eV above the gap's lower edge.", "In r²SCAN+rVV10 it isn't a half-metal.", "The remaining notes are on the crystal's structure and ground state.", "The magnetic order is undecided, since the lowest states are too close to rank with confidence.", "The ground state's Fermi level lies about 0.3 eV below a gap of about 1.7 eV, with 1 hole between them for every 12 atoms.", "Spin–orbit coupling takes the ground state's largest spin moment from 0.21 to 0.08 μB."]}, "run_times": {"this_property": ["HSE06 single point with band energies (12 atoms, 48 k-points, bands at 11 k-points, spin-polarised): 33 s on 16 vCPUs (AMD EPYC).", "PBEsol+U single point (12 atoms, 12 k-points, spin-polarised): 14 s on 4 vCPUs (Intel Xeon).", "HSE06 single point (12 atoms, 48 k-points, spin-polarised): 96 s on 16 vCPUs (Intel Xeon).", "Together these used 35 vCPU-minutes."]}}